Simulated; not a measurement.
{"series": "Core levels after a step on α-cristobalite SiO₂(101) with 4.9 single silanols per nm²: first a precursor of Al binds at O–H and loses Me as CH₄; and in this step the radical H takes a hydrogen from the grafted group's Me", "what_changes": "the rest of the precursor", "about": "These values are gathered from the members' own records, and the series may have further members that aren't given here. A pair of members is compared in the methods that have both. The methods disagree on it if two put it in opposite orders, each by more than any stated margin, and it's otherwise too close to tell if one is within that margin. Signs are counted likewise. A percentage is null where the mean size is within the margin. Agreement between methods doesn't show that they're right.", "quantities": [{"quantity": "Al 2p3/2 binding energy from the clean face's vacuum level, in eV", "methods_and_checks": ["Plane-wave PAW DFT in VASP 6.6.1, as the difference of total energies with and without a core hole, corrected on a surface for the hole's periodic images. Each functional takes the same structure, which r²SCAN+rVV10 in our DFT code relaxed, mostly from a learned potential's proposal. Each element's binding energies are tied to one measured line, so the functionals' agreement on their size shows little, and it's their changes between members that test them. The runs have a frozen core, and on our test molecules r²SCAN's 2p shifts of Al, Si, P and S were on average 6 to 7% larger than all-electron PySCF's, by up to 0.6 eV, and some metals' were off by as large a share or more. A small shift whose initial- and final-state parts nearly cancel can be off by a larger one. A member with unlike atoms of an element gives the sort that its note names. Unless the quantity names an element, that atom can be of another element from one member to the next, as the one that binds comes first. Outside metals each face has its own zero, its vacuum level, so a change of binding energy between faces includes that of their potentials, and spectra wouldn't show it as it stands. Members can differ in their site and coverage, and their own records have the known errors."], "members": [{"member": "AlMe₂(OiPr) monomer", "note": "2p3/2 of Al in C4H9AlO, bonded to O and C, and to 2 O of the surface; its sort is unchecked against measurements", "r²SCAN": 79.58, "HSE06": 79.57, "PBEsol": 79.43}, {"member": "AlMe₃ monomer", "note": "2p3/2 of Al in C2H5Al, bonded to 2 C, and to 2 O of the surface; its sort is unchecked against measurements", "r²SCAN": 79.25, "HSE06": 79.22, "PBEsol": 79.13}], "agreement": {"margin": 0.1, "all methods": {"on_each_member's_sign": {"agree": 2, "disagree": 0}, "on_each_pair's_order": {"agree": 1, "disagree": 0}}, "HSE06 against r²SCAN": {"on_each_member's_sign": {"agree": 2, "disagree": 0}, "on_each_pair's_order": {"agree": 1, "disagree": 0}, "mean_difference": -0.02, "mean_absolute_difference_as_percent_of_the_mean_size": 0.0, "mean_absolute_difference_in_changes_between_members_as_percent_of_their_mean_size": 6.1}, "PBEsol against r²SCAN": {"on_each_member's_sign": {"agree": 2, "disagree": 0}, "on_each_pair's_order": {"agree": 1, "disagree": 0}, "mean_difference": -0.135, "mean_absolute_difference_as_percent_of_the_mean_size": 0.2, "mean_absolute_difference_in_changes_between_members_as_percent_of_their_mean_size": 9.1}}}, {"quantity": "C 1s binding energy from the clean face's vacuum level, in eV", "methods_and_checks": ["Plane-wave PAW DFT in VASP 6.6.1, as the difference of total energies with and without a core hole, corrected on a surface for the hole's periodic images. Each functional takes the same structure, which r²SCAN+rVV10 in our DFT code relaxed, mostly from a learned potential's proposal. Each element's binding energies are tied to one measured line, so the functionals' agreement on their size shows little, and it's their changes between members that test them. The runs have a frozen core, and on our test molecules r²SCAN's 2p shifts of Al, Si, P and S were on average 6 to 7% larger than all-electron PySCF's, by up to 0.6 eV, and some metals' were off by as large a share or more. A small shift whose initial- and final-state parts nearly cancel can be off by a larger one. A member with unlike atoms of an element gives the sort that its note names. Unless the quantity names an element, that atom can be of another element from one member to the next, as the one that binds comes first. Outside metals each face has its own zero, its vacuum level, so a change of binding energy between faces includes that of their potentials, and spectra wouldn't show it as it stands. Members can differ in their site and coverage, and their own records have the known errors."], "members": [{"member": "AlMe₂(OiPr) monomer", "note": "1s of C in C4H9AlO, bonded to H, O and 2 C; its sort is unchecked against measurements", "r²SCAN": 291.75, "HSE06": 291.81, "PBEsol": 291.78}, {"member": "AlMe₃ monomer", "note": "1s of C in C2H5Al, bonded to 2 H and Al; its own record has a doubt; its sort is unchecked against measurements. Its energy was slow to settle, probably as electrons drifted into a level that the hole pulls down, so every functional's value may include some or all of that transfer.", "HSE06": 289.91, "PBEsol": 290.02}]}, {"quantity": "shift from the substrate's own line, of a surface atom that the species has changed, in eV", "methods_and_checks": ["Plane-wave PAW DFT in VASP 6.6.1, as the difference of total energies with and without a core hole, corrected on a surface for the hole's periodic images. Each functional takes the same structure, which r²SCAN+rVV10 in our DFT code relaxed, mostly from a learned potential's proposal. Each element's binding energies are tied to one measured line, so the functionals' agreement on their size shows little, and it's their changes between members that test them. The runs have a frozen core, and on our test molecules r²SCAN's 2p shifts of Al, Si, P and S were on average 6 to 7% larger than all-electron PySCF's, by up to 0.6 eV, and some metals' were off by as large a share or more. A small shift whose initial- and final-state parts nearly cancel can be off by a larger one. A member with unlike atoms of an element gives the sort that its note names. Unless the quantity names an element, that atom can be of another element from one member to the next, as the one that binds comes first. Outside metals each face has its own zero, its vacuum level, so a change of binding energy between faces includes that of their potentials, and spectra wouldn't show it as it stands. Members can differ in their site and coverage, and their own records have the known errors."], "members": [{"member": "AlMe₂(OiPr) monomer", "note": "1s of surface O bonded to Si, and to Al of the species; its sort is unchecked against measurements", "r²SCAN": -1.19, "HSE06": -1.21, "PBEsol": -1.14}, {"member": "AlMe₃ monomer", "note": "1s of surface O bonded to Si, and to Al of the species; its sort is unchecked against measurements", "r²SCAN": -1.26, "HSE06": -1.28, "PBEsol": -1.2}], "agreement": {"margin": 0.1, "all methods": {"on_each_member's_sign": {"agree": 2, "disagree": 0}, "on_each_pair's_order": {"agree": 0, "disagree": 0, "too_close_to_tell": 1}}, "HSE06 against r²SCAN": {"on_each_member's_sign": {"agree": 2, "disagree": 0}, "on_each_pair's_order": {"agree": 0, "disagree": 0, "too_close_to_tell": 1}, "mean_difference": -0.02, "mean_absolute_difference_as_percent_of_the_mean_size": 1.6, "mean_absolute_difference_in_changes_between_members_as_percent_of_their_mean_size": null}, "PBEsol against r²SCAN": {"on_each_member's_sign": {"agree": 2, "disagree": 0}, "on_each_pair's_order": {"agree": 0, "disagree": 0, "too_close_to_tell": 1}, "mean_difference": 0.055, "mean_absolute_difference_as_percent_of_the_mean_size": 4.5, "mean_absolute_difference_in_changes_between_members_as_percent_of_their_mean_size": null}}}]}